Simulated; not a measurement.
{"step": "N• + H₂ → N–H + H", "site": "a dangling bond on N, backed by two Si", "place": "5.5 Å into the amorphous Si₃N₄ from interface 1, the metal face, (0001), of Al₀.₂₅Ga₀.₇₅N under Si₃N₄", "stack": "Si₃N₄ on the polar faces of Al₀.₂₅Ga₀.₇₅N", "series": ["the step X• + H₂ → X–H + H (X is the site's own atom), at the dangling bonds in a stack of Si₃N₄ on the polar faces of Al₀.₂₅Ga₀.₇₅N", "X• + H₂ → X–H + H (X is the site's own atom), at the dangling bond that H182 leaves in a stack of Si₃N₄ on the polar faces of Al₀.₂₅Ga₀.₇₅N, and in stacks of the same bonding, by the channel's share of Al"], "model": "The clean cell has 292 atoms and is 11.5 × 11.5 Å in the plane. It repeats 12 Å of Al₀.₂₅Ga₀.₇₅N and 11 Å of amorphous Si₃N₄, with no vacuum. In the plane the Al₀.₂₅Ga₀.₇₅N has r²SCAN's lattice constant of GaN (a = 3.184 Å). About a quarter of each plane's cations are Al, at random, but its band edges are an ordered alloy's. The film is one small network of about 3.0 g/cm³, which stands in for the glass. 10% of its atoms are H, which its band edges and permittivity leave out. Interface 1 has ten Ga–N and three Al–N bonds to the film. Interface 2 has seven N–Si bonds to the film, with three threefold N atoms left unbonded to it. Both faces' bonding was chosen by counting electrons, to fill every bond and to offset the crystal's polarisation. In r²SCAN the highest filled level, which lies mostly on N in the film, is 0.5 eV over the channel's valence edge. The cell has one twofold N atom, five fourfold N atoms and one fivefold Si atom. The cell has the bonds of a model of Si₃N₄ on the polar faces of GaN. That is one of 48 networks that were annealed by switching bonds under a model of springs, with 21 H atoms on chosen sorts of site. The learned potential PET-MAD relaxed the lowest, and r²SCAN chose among eight for a low energy, a clean gap, a small field in the channel and a usual density. The cell was aged until 47 anneals and pushes with PET-MAD proposed nothing that r²SCAN put 0.01 eV lower. r²SCAN then relaxed its atoms and its period. A real interface has many local structures, and this is only one.", "method": "Plane-wave PAW DFT in our DFT code, with waves that fade out about a cutoff of 510 eV and end at 561, the one k-point (¼, ¼, ¼) and 0.01 eV of Gaussian smearing. A model of springs sketched routes for this step, with its possible partners and the sides from which they meet. A learned potential followed those, and proposed 2 routes. The meta-GGA r²SCAN took a single point at each one's top, and relaxed the ends of each, with all atoms free in a fixed lattice. It ran a climbing-image nudged elastic band of five inner images on 1 of them. The screened hybrid HSE06 then relaxed that route's ends and band again. The values in the double range-separated hybrid HISS and the long-range corrected hybrid LC-ωPBE are single points on HSE06's structures. The values in r²SCAN+rVV10 and the GGA RPBE are single points on r²SCAN's structures. The periodic images of each stage's fitted dipole are removed by this study's own model of layered dielectrics. Every functional's start, top and end were solved with a search for lower electronic states. This is one step at one site of one model, and another mechanism can be lower. The energies have no vibrations, tunnelling or temperature.", "known_errors": "Against 10 measured activation energies of H₂'s reaction with dangling bonds and of the H's loss, with zero-point terms, HSE06 was 0.35 eV off on average (16% of their size). That missed our marks, but beat predicting no change between like cases. The others' mean misses were: HISS 0.36 eV (17%), r²SCAN 0.39 eV (18%). At the Si and Ge of a channel, its barriers counted from H₂ in the gas were on average 0.33 eV too low (21%), and its energies to free an H atom 0.48 eV too high (18%). Some of the measured barriers count from H₂ dissolved in the oxide, which could move that first error by 0.1 eV (6%) either way. Those are all in Si, SiGe, SiC or SiO₂, and no other material's, passivant's or step's energy was checked. In 162 cases drawn at random, a wider search from another seed found a top over 0.1 eV lower in r²SCAN for 11, by up to 1.05 eV (65% of its barrier). In 124 cases, VASP's r²SCAN barrier on the same structures differed by 0.01 eV on average (0.9%). A site alone was relaxed once from the clean stack's structure, with no search for lower forms. ", "notes": ["In HSE06 the program warned that an end may lie above its minimum, which would make the barrier from it too low.", "In HSE06 the path from the start has to climb at least 0.93 eV out of a well past the top, which is more than its barrier. So no rate is given that way.", "In HSE06 the path passes a well of at least 0.93 eV, so it is more than one step, and only one of its tops was climbed.", "In HSE06 the path dips at least 0.81 eV under its end on that side of the top, so the barrier from that dip is higher.", "In r²SCAN the H that is given off ends bonded to Si205, and not as a free atom.", "In r²SCAN the start lies under 0.03 eV below the top, and so is hardly a minimum.", "The two paths differ in whether Si205–H294 changes, so some of the functionals' spread may come from that."], "conventions": "The reaction energy is the end's less the start's. Each is this route's own local minimum, with the reactants or the products side by side, and their lowest form can lie well under it. Atoms keep their numbers in the clean stack, but for added ones and the site's own H, which follow those, and z runs across the layers. Each near atom is given in one periodic image, so a bond may cross the cell's edge. An IAO charge is an atom's charge in our DFT code's intrinsic atomic orbitals.", "bonds_in_HSE06": {"broken": ["H293–H294"], "formed": ["N181–H293"]}, "barrier_eV": {"HSE06": 0.07, "HISS": 0.11, "LC-ωPBE": 0.11, "r²SCAN": 0.03, "r²SCAN+rVV10": 0.03, "RPBE": 0.0}, "reverse_barrier_eV": {"HSE06": 1.17, "HISS": 1.17, "LC-ωPBE": 1.26, "r²SCAN": 1.08, "r²SCAN+rVV10": 1.08, "RPBE": 1.03}, "reaction_energy_eV": {"HSE06": -1.11, "HISS": -1.06, "LC-ωPBE": -1.15, "r²SCAN": -1.05, "r²SCAN+rVV10": -1.05, "RPBE": -1.03}, "eV over the neutral dangling bond alone and H₂ in the gas": {"start": {"HSE06": 1.11, "HISS": 1.08, "LC-ωPBE": 1.1, "r²SCAN": 1.11, "r²SCAN+rVV10": 0.99, "RPBE": 1.48}, "top": {"HSE06": 1.18, "HISS": 1.19, "LC-ωPBE": 1.21, "r²SCAN": 1.13, "r²SCAN+rVV10": 1.02, "RPBE": 1.48}, "end": {"HSE06": 0.01, "HISS": 0.02, "LC-ωPBE": -0.05, "r²SCAN": 0.06, "r²SCAN+rVV10": -0.06, "RPBE": 0.44}}, "eV over the neutral passivated site alone and a free H atom": {"start": {"HSE06": 1.34, "HISS": 1.45, "LC-ωPBE": 1.56, "r²SCAN": 1.07, "r²SCAN+rVV10": 1.01, "RPBE": 1.22}, "top": {"HSE06": 1.41, "HISS": 1.56, "LC-ωPBE": 1.67, "r²SCAN": 1.1, "r²SCAN+rVV10": 1.03, "RPBE": 1.23}, "end": {"HSE06": 0.24, "HISS": 0.39, "LC-ωPBE": 0.41, "r²SCAN": 0.03, "r²SCAN+rVV10": -0.05, "RPBE": 0.19}}, "reaction_energy_between_the_separated_parts_eV": {"HSE06": -0.23, "HISS": -0.37, "LC-ωPBE": -0.46, "r²SCAN": 0.03, "r²SCAN+rVV10": -0.01, "RPBE": 0.25}, "agreement_of_the_functionals": {"spread_of_the_barrier": "0.11 eV, or 157% of HSE06's barrier", "all_give_the_reaction_energy_one_sign": true}, "paths": {"HSE06": {"distance_along_it_angstrom": [0.0, 0.4, 1.34, 1.99, 2.94, 4.13, 5.22], "uncorrected_energy_eV": [0.0, 0.07, -1.01, -1.1, -1.92, -0.99, -1.11], "lengths_angstrom": {"N181–H293": [1.94, 1.51, 1.01, 1.01, 1.01, 1.01, 1.03], "H293–H294": [0.76, 0.8, 1.88, 2.34, 2.6, 2.16, 1.85]}}, "r²SCAN": {"distance_along_it_angstrom": [0.0, 0.35, 0.75, 1.15, 1.56, 2.05, 2.44], "uncorrected_energy_eV": [0.0, 0.03, -0.46, -0.79, -0.93, -1.0, -1.05], "lengths_angstrom": {"N181–H293": [1.91, 1.56, 1.07, 1.01, 1.01, 1.01, 1.03], "Si205–H294": [2.07, 1.97, 1.92, 1.86, 1.86, 1.76, 1.77], "H293–H294": [0.76, 0.79, 1.13, 1.55, 1.88, 1.91, 1.88]}}}, "hydrogen's_vibrations_in_r²SCAN": {"moving_atoms_with_all_others_held": ["H293", "H294"], "harmonic_modes_per_cm": {"start": [595, 609, 771, 806, 860, 4065], "top": ["396i", 597, 804, 845, 1003, 3308], "end": [656, 782, 812, 1034, 1252, 3123], "H₂ in the gas": [4437]}, "zero_point_energy_to_add_eV": {"barrier": {"H": -0.071, "D": -0.05}, "top_over_H₂_in_the_gas": {"H": 0.13, "D": 0.09}, "reverse_barrier": {"H": -0.068, "D": -0.048}, "reaction_energy": {"H": -0.003, "D": -0.002}}}, "rates": {"about": "Estimates as (kT/h) exp(−barrier/kT), with any zero-point term above, and with no entropy or tunnelling. They are for atoms that already lie as at that end, so the supply of a reactant isn't in them. A barrier under 0.15 eV has none, nor has a path with no top between its ends, or an end that is held or that lies over a dip. The isotope ratio is from the harmonic partition functions of the modes above. An error of 0.1 eV is a factor of 18 at 125 °C, and of 6 at 400 °C.", "reverse at 125 °C": {"log10_per_second": {"r²SCAN": 0.1, "r²SCAN+rVV10": 0.1, "RPBE": 0.7}, "spread_in_decades": 0.6, "rate_over_that_with_D_for_every_moving_H": 1.8}, "reverse at 400 °C": {"log10_per_second": {"r²SCAN": 5.6, "r²SCAN+rVV10": 5.6, "RPBE": 5.9}, "spread_in_decades": 0.3, "rate_over_that_with_D_for_every_moving_H": 1.5}}, "electrons_in_HSE06": {"gap of Al₀.₂₅Ga₀.₇₅N, eV": 3.72, "start": {"iao_charges": {"H293": 0.03, "H294": 0.02, "N181": -0.91}, "hirshfeld_spins": {"N181": 0.56, "N281": 0.2}, "localised orbitals over the valence edge of Al₀.₂₅Ga₀.₇₅N": [{"eV": 2.76, "spin": "down", "filling": 0.0, "largest_shares": {"N181": 0.49, "N281": 0.19}}]}, "top": {"iao_charges": {"H293": 0.1, "H294": -0.02, "N181": -0.91}, "hirshfeld_spins": {"N181": 0.48, "N281": 0.14, "H294": 0.09}, "localised orbitals over the valence edge of Al₀.₂₅Ga₀.₇₅N": [{"eV": 2.43, "spin": "down", "filling": 0.0, "largest_shares": {"N181": 0.4, "N281": 0.13, "H294": 0.12, "H293": 0.07}}]}, "end": {"iao_charges": {"H293": 0.3, "H294": -0.01, "N181": -0.95}, "hirshfeld_spins": {"H294": 0.3, "N181": 0.17, "Si205": 0.14, "N285": 0.08}, "localised orbitals over the valence edge of Al₀.₂₅Ga₀.₇₅N": [{"eV": 0.8, "spin": "up", "filling": 1.0, "largest_shares": {"H294": 0.27, "N181": 0.18, "N285": 0.11, "N267": 0.05}}, {"eV": 3.17, "spin": "down", "filling": 0.0, "largest_shares": {"H294": 0.39, "N181": 0.13, "N285": 0.08, "Si205": 0.07}}]}}, "ends_in_HSE06": {"start": [{"atom": "H293", "bonds_angstrom": {"H294": 0.758}}, {"atom": "H294", "bonds_angstrom": {"H293": 0.758}}, {"atom": "N181", "bonds_angstrom": {"Si232": 1.678, "Si203": 1.691}, "bond_angles_degrees": [142.6]}], "end": [{"atom": "H293", "bonds_angstrom": {"N181": 1.026}}, {"atom": "H294", "bonds_angstrom": {}}, {"atom": "N181", "bonds_angstrom": {"H293": 1.026, "Si232": 1.749, "Si203": 1.751}, "bond_angles_degrees": [109.5, 110.7, 126.2]}]}, "near_atoms_in_HSE06_angstrom": {"start": {"H294": [0.09, -0.03, 0.0], "H293": [-0.59, 0.19, -0.24], "Si205": [-0.43, -1.79, -0.99], "N268": [1.61, 0.44, 1.39], "N267": [1.32, -1.41, -1.09], "N181": [-0.82, 2.05, -0.76], "N265": [-0.83, -2.13, 0.75], "N292": [-1.24, 0.84, 1.94], "Si216": [-1.23, -0.9, 1.98], "Si220": [0.39, 1.24, 2.24], "N285": [-1.71, -1.06, -1.76], "Si217": [2.35, -0.11, -1.67], "Si203": [-0.36, 1.65, -2.34], "N250": [0.43, 2.79, 1.54], "Si232": [-0.73, 3.28, 0.38], "Si197": [-3.33, -0.79, -1.31], "N277": [-3.52, 0.79, -0.59], "N291": [-1.84, 1.25, -3.09], "N281": [-0.08, 3.25, -2.68], "Si191": [1.11, 3.84, -1.54], "N258": [-2.09, 3.55, 1.42], "Si194": [-3.46, 1.29, -2.3], "N283": [0.12, 4.56, -0.33]}, "top, those over 0.1 Å from the start": {"H293": [-0.56, 0.53, -0.23], "N181": [-0.75, 1.95, -0.73]}, "end, those over 0.1 Å from the start": {"H294": [-0.32, 0.13, -0.31], "H293": [-1.73, 1.32, -0.46], "Si205": [-0.4, -1.64, -0.92], "N181": [-0.82, 1.78, -0.62]}}, "run_times": ["r²SCAN relaxation in our DFT code (292 atoms): 58 s on 16 vCPUs (AMD EPYC).", "r²SCAN single point with a search for lower states in our DFT code, 5 runs (291 to 293 atoms): 137 to 389 s each on 16 vCPUs (AMD EPYC, Intel Xeon).", "sketches of the reaction's routes from a model of springs: 4 s on 2 vCPUs (AMD EPYC).", "searches for saddles and their ends with a learned potential, and not DFT (293 atoms): 25 s on one shared H100.", "r²SCAN single point in our DFT code, 2 runs (293 atoms): 113 to 126 s each on 16 vCPUs (Intel Xeon).", "r²SCAN relaxation of a reaction's end in our DFT code, 5 runs (291 to 293 atoms): 346 to 644 s each on 16 vCPUs (Intel Xeon).", "r²SCAN elastic band in our DFT code (293 atoms): 1,210 s on 32 vCPUs (AMD EPYC).", "HSE06 relaxation in our DFT code (292 atoms): 342 s on 16 vCPUs (AMD EPYC).", "HSE06 single point with a search for lower states in our DFT code, 5 runs (291 to 293 atoms): 37 to 51 s each on one H200.", "HSE06 relaxation of a reaction's end in our DFT code, 3 runs (291 to 293 atoms): 24 to 27 s each on one H200.", "HSE06 elastic band in our DFT code (293 atoms): 303 s on one H200.", "HISS single point with a search for lower states in our DFT code, 5 runs (291 to 293 atoms): 58 to 62 s each on one H200.", "RPBE single point with a search for lower states in our DFT code, 5 runs (291 to 293 atoms): 109 to 290 s each on 16 vCPUs (AMD EPYC, Intel Xeon).", "r²SCAN+rVV10 single point with a search for lower states in our DFT code, 5 runs (291 to 293 atoms): 173 to 372 s each on 16 vCPUs (AMD EPYC, Intel Xeon).", "LC-ωPBE single point with a search for lower states in our DFT code, 5 runs (291 to 293 atoms): 68 to 102 s each on one H200.", "r²SCAN displacements of hydrogen in our DFT code, 3 runs (293 atoms): 523 to 1,116 s each on 16 vCPUs (AMD EPYC, Intel Xeon)."]}